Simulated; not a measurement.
{"formula": "Hf2Ta3Ge4", "space_group": "P2_1/c", "property": "plasma frequency and Fermi velocity", "method": {"name": "r²SCAN", "program": "The DFT code and BoltzTraP2 26.3.1", "known_error": "In our tests on 28 metals, its plasma frequencies missed the measured ones by 13% in the median and were mostly too high, most of all in the magnets Fe and FeSn, at 1.7 and 2.6 times the measured."}, "notes": ["BoltzTraP2 interpolated the bands from 1442 irreducible k-points. The sums over the Fermi surface are at 300 K, without spin–orbit coupling. The plasma frequency is Drude's, unscreened. All electrons are taken to have one mean free path λ, which isn't calculated. Correlations that make electrons heavier are left out."], "values": {"plasma_frequency_eV": 3.41, "rms_fermi_velocity_1e5_m_per_s": 4.89, "resistivity_times_mean_free_path_1e-16_ohm_m2": 21.8, "lowest_plasma_frequency_eV": 3.14, "highest_plasma_frequency_eV": 3.66, "resistivity_times_mean_free_path_along_best_axis_1e-16_ohm_m2": 19.5, "resistivity_times_mean_free_path_along_worst_axis_1e-16_ohm_m2": 24.7}, "structure": {"cell": {"a": 6.95, "b": 6.939, "c": 6.824, "beta": 110.16}, "sites": [["Hf", "4e", 0.3157, 0.1688, 0.4495], ["Ta", "2a", 0, 0, 0], ["Ta", "4e", 0.25, 0.6745, 0.2561], ["Ge", "4e", 0.0139, 0.1326, 0.6356], ["Ge", "4e", 0.4203, 0.5331, 0.6535]], "relaxed_in": "r²SCAN", "starting_structure": "a calculated one from the Alexandria database"}, "ground_state": {"method": "r²SCAN", "program": "dft", "energy_above_hull_meV_per_atom": 0, "magnetic_order": "none"}, "notes_on_the_results": {"notes": ["The plasma frequency is 3.66 eV along b, 3.40 at 9° from [10−1] and 3.14 at 10° from [101], with a root mean square of 3.41. On their own k-mesh, these sums have 0.32 states per eV and atom at the Fermi level.", "The resistivity times λ is 19.5 × 10⁻¹⁶ Ω m² along b, 21.7 at 15° from a and 24.7 at 15° from the normal to the ab plane, with a harmonic mean of 21.8."]}, "run_times": {"this_property": ["r²SCAN single point with band energies, 8 runs (18 atoms, 150 k-points): from 36 s (bands at 75 k-points) to 96 s (bands at 320 k-points) on 16 vCPUs (Intel Xeon), summing to 8.8 min.", "BoltzTraP2, band interpolation and Boltzmann transport, 4 runs (18 atoms, 6 bands): from 3 s (75 irreducible k-points) to 10 s (1,442 irreducible k-points) on 4 vCPUs (AMD EPYC), summing to 22 s.", "Together these used 2.4 vCPU-hours."]}}